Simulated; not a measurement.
{"pair": "Sc–Sc", "atomic_numbers": [21, 21], "series": ["Short-range repulsion between Sc and another atom", "Short-range repulsion between two atoms of one element"], "about": "The energy of two neutral atoms as they're pushed together, over that of the separate atoms in the same method. It sets how an ion scatters and slows in plasma etching, sputtering and implantation. Each value is that of the lowest electronic state found with the nuclei at rest. A real collision can be too fast to stay in that state, and can eject electrons, and in a solid the neighbours change the last few eV.", "method": "All-electron calculations in PySCF, spin-unrestricted, with scalar relativity (spin-free X2C), Gaussian nuclei, density fitting and no spin–orbit coupling. The basis is Dyall's uncontracted all-electron triple-zeta one, to which we added even-tempered diffuse functions, and d and f functions in its gaps. It has no counterpoise correction. Of the functionals, r²SCAN is the main one, and only ωB97M-V has a term for dispersion.", "search": "At each distance r²SCAN searched the spins and the numbers of filled σ, π, δ and φ orbitals, in the like double-zeta basis, with real orbitals and the symmetry C2v. It moved one electron at a time, tried the neighbouring distances' configurations and orbitals, and tried opposite spins on the two atoms. The other methods ranked up to twelve of its configurations within 2 eV of its lowest, in that basis. Its own lowest few and each of theirs were then run in the triple-zeta basis, where each method gives its lowest. They all start from r²SCAN's orbitals, so they can miss a state that it puts higher or lacks, as where Hartree–Fock would part the two spins further, or slide into another of the same symmetry. No solution's stability was tested, so one may be a saddle point, and too high. For each free atom, up to eight within 2 eV were run in every method. A d-block atom was also run from every high-spin filling of its s and d orbitals, and of their hybrids. Under about 100 eV, Hartree–Fock then made a like search of its own for the pair, and gives the lower of its two results. MP2 and CCSD(T) weren't run on that search's states.", "correlated_methods": "CCSD(T) is unrestricted MP2 in the triple-zeta basis, plus the difference between CCSD(T) and MP2 in the double-zeta one, without its highest empty orbitals. For the pair it's the lowest over the configurations that are lowest in r²SCAN, ωB97M-V or MP2. A run with an amplitude over 0.6 has broken down, and isn't counted, for the pair or for an atom. CCSD(T) also needs the same Hartree–Fock determinant in both bases. So under 100 eV it isn't given where a jump in the difference between their MP2 correlation energies suggests otherwise, as at about 0.2% of points. MP2 and CCSD(T) correlate the outer 22 of the 42 electrons, and are given only at distances where a gap still lies between those and the rest. In MP2 tests of four heavy pairs that freeze shallow shells, that raised the repulsion by up to 4% at 20 to 110 eV, and by up to 16% at a few eV.", "formulas": "ZBL, Kr–C and Molière aren't calculations of this pair. They're the general screened Coulomb formulas that simulators of sputtering and implantation use, with the last two on Firsov's screening length, as in SDTrimSP's manual (Mutzke et al., report IPP 2019-02).", "numerical_checks": "A sample of 89 pairs was searched again, about twice as widely. Atoms with open d shells are the hardest to search, and there is one such atom in 39 of those pairs, and two in 14. Of the sample's 1845 distances, the second search was over 0.05 eV lower at 5 (at worst by 0.08 eV, for Mg–La at 2.2 Å, or 4% of its energy of 2.11 eV), and the first at 4 (at worst by 0.12 eV, for Br–Zr at 2 Å, or 7.1% of its energy of -1.67 eV). At 24 test geometries of 12 pairs, a much finer grid, exact integrals on the same density, and dropping fewer nearly dependent functions each moved r²SCAN's repulsion by at most 0.004 eV, and at most 0.7%.", "lab_check": "This sort of pair hasn't been checked against measurements, which we have only for pairs of noble gases. Pairs of noble gases missed our check against 26 curves of 14 pairs, which were fitted to the scattering of fast beams between 1954 and 1974, and mostly come from one review (Leonas, Sov. Phys. Usp. 15, 266 (1973)). At the middles of those curves, from 0.4 to 78 eV, r²SCAN's closest approach is off by a mean 5.4% (the mark was 5%, the signed mean is +3.7% and the worst 13%), CCSD(T)'s by 5.4% and the ZBL formula's by 9.7%. In its changes between pairs, of a mean 0.61 Å, r²SCAN is off by 21% (the mark was a third), with the right sign in 219 of the 222 over 0.1 Å.", "doubts": ["Some of these results are doubtful; see the notes after them."], "free_atoms_in_r²SCAN": {"Sc": {"spin": 1, "highest_filled_level_eV": -3.69}}, "energies_eV": [{"distance_Å": 0.2, "r²SCAN": 8483.4, "LDA": 8464.2, "PBE0": 8479.9, "ωB97M-V": 8485.2, "Hartree–Fock": 8492.3, "ZBL": 8307.9, "Kr–C": 8474.9, "Molière": 8194.9}, {"distance_Å": 0.25, "r²SCAN": 5375.2, "LDA": 5359.6, "PBE0": 5373.5, "ωB97M-V": 5377.8, "Hartree–Fock": 5386.8, "MP2": 5383.6, "CCSD(T)": 5384.7, "ZBL": 5170.8, "Kr–C": 5346.7, "Molière": 5255.8}, {"distance_Å": 0.3, "r²SCAN": 3531.5, "LDA": 3519.1, "PBE0": 3530.3, "ωB97M-V": 3533.7, "Hartree–Fock": 3539.8, "MP2": 3536.3, "CCSD(T)": 3537.5, "ZBL": 3402.9, "Kr–C": 3567.9, "Molière": 3596.5}, {"distance_Å": 0.35, "r²SCAN": 2408.8, "LDA": 2397.3, "PBE0": 2408.6, "ωB97M-V": 2411.4, "Hartree–Fock": 2419.3, "MP2": 2410.8, "CCSD(T)": 2414.4, "ZBL": 2333.8, "Kr–C": 2476.9, "Molière": 2576.5}, {"distance_Å": 0.4, "r²SCAN": 1686.9, "LDA": 1676.5, "PBE0": 1686.6, "ωB97M-V": 1689.1, "Hartree–Fock": 1697.6, "MP2": 1689.3, "CCSD(T)": 1692.0, "ZBL": 1653.1, "Kr–C": 1771.5, "Molière": 1908.1}, {"distance_Å": 0.45, "r²SCAN": 1216.4, "LDA": 1207.1, "PBE0": 1216.1, "ωB97M-V": 1218.5, "Hartree–Fock": 1226.0, "MP2": 1219.0, "CCSD(T)": 1221.3, "ZBL": 1201.8, "Kr–C": 1297.3, "Molière": 1448.1}, {"distance_Å": 0.5, "r²SCAN": 904.5, "LDA": 896.4, "PBE0": 904.5, "ωB97M-V": 906.7, "Hartree–Fock": 913.7, "MP2": 907.1, "CCSD(T)": 909.3, "ZBL": 892.6, "Kr–C": 968.7, "Molière": 1119.4}, {"distance_Å": 0.6, "r²SCAN": 534.6, "LDA": 528.8, "PBE0": 534.9, "ωB97M-V": 536.5, "Hartree–Fock": 542.8, "MP2": 536.7, "CCSD(T)": 538.7, "ZBL": 518.1, "Kr–C": 566.0, "Molière": 695.5}, {"distance_Å": 0.7, "r²SCAN": 317.2, "LDA": 312.3, "PBE0": 317.3, "ωB97M-V": 318.5, "Hartree–Fock": 324.6, "MP2": 318.4, "CCSD(T)": 320.2, "ZBL": 316.8, "Kr–C": 347.6, "Molière": 447.8}, {"distance_Å": 0.8, "r²SCAN": 187.5, "LDA": 183.0, "PBE0": 188.1, "ωB97M-V": 189.4, "Hartree–Fock": 196.5, "MP2": 187.9, "CCSD(T)": 191.1, "ZBL": 201.2, "Kr–C": 221.7, "Molière": 295.3}, {"distance_Å": 0.9, "r²SCAN": 117.9, "LDA": 113.9, "PBE0": 118.5, "ωB97M-V": 119.5, "Hartree–Fock": 126.7, "MP2": 118.6, "CCSD(T)": 121.1, "ZBL": 131.7, "Kr–C": 145.7, "Molière": 198.1}, {"distance_Å": 1.0, "r²SCAN": 77.8, "LDA": 74.54, "PBE0": 78.27, "ωB97M-V": 79.53, "Hartree–Fock": 85.51, "MP2": 78.8, "CCSD(T)": 80.66, "ZBL": 88.26, "Kr–C": 98.01, "Molière": 134.6}, {"distance_Å": 1.1, "r²SCAN": 50.58, "LDA": 47.7, "PBE0": 51.09, "ωB97M-V": 52.31, "Hartree–Fock": 58.08, "MP2": 51.51, "CCSD(T)": 53.36, "ZBL": 60.35, "Kr–C": 67.15, "Molière": 92.43}, {"distance_Å": 1.2, "r²SCAN": 33.04, "LDA": 30.43, "PBE0": 33.6, "ωB97M-V": 34.78, "Hartree–Fock": 40.4, "MP2": 33.85, "CCSD(T)": 35.72, "ZBL": 41.99, "Kr–C": 46.68, "Molière": 64.0}, {"distance_Å": 1.3, "r²SCAN": 21.28, "LDA": 18.9, "PBE0": 21.89, "ωB97M-V": 23.01, "Hartree–Fock": 28.04, "MP2": 22.0, "CCSD(T)": 23.83, "ZBL": 29.67, "Kr–C": 32.83, "Molière": 44.63}, {"distance_Å": 1.4, "r²SCAN": 13.36, "LDA": 11.07, "PBE0": 14.02, "ωB97M-V": 14.84, "Hartree–Fock": 19.6, "MP2": 14.01, "CCSD(T)": 15.61, "ZBL": 21.26, "Kr–C": 23.3, "Molière": 31.31}, {"distance_Å": 1.5, "r²SCAN": 8.117, "LDA": 5.879, "PBE0": 8.652, "ωB97M-V": 9.383, "Hartree–Fock": 13.87, "MP2": 8.649, "CCSD(T)": 10.06, "ZBL": 15.43, "Kr–C": 16.66, "Molière": 22.07}, {"distance_Å": 1.6, "r²SCAN": 4.642, "LDA": 2.524, "PBE0": 5.068, "ωB97M-V": 5.721, "Hartree–Fock": 10.07, "MP2": 5.012, "CCSD(T)": 6.3, "ZBL": 11.34, "Kr–C": 11.99, "Molière": 15.63}, {"distance_Å": 1.8, "r²SCAN": 0.937, "LDA": -0.83, "PBE0": 1.371, "ωB97M-V": 1.932, "Hartree–Fock": 5.702, "MP2": 1.207, "CCSD(T)": 2.287, "ZBL": 6.322, "Kr–C": 6.304, "Molière": 7.931}, {"distance_Å": 2.0, "r²SCAN": -0.422, "LDA": -1.822, "PBE0": 0.162, "ωB97M-V": 0.733, "Hartree–Fock": 3.597, "MP2": -0.055, "CCSD(T)": 0.858, "ZBL": 3.662, "Kr–C": 3.364, "Molière": 4.074}, {"distance_Å": 2.2, "r²SCAN": -0.945, "LDA": -2.018, "PBE0": -0.229, "ωB97M-V": 0.527, "Hartree–Fock": 2.183, "MP2": -0.294, "CCSD(T)": 0.459, "ZBL": 2.19, "Kr–C": 1.816, "Molière": 2.114}], "closest_approach": {"about": "The turning point of a head-on collision with that energy in the centre-of-mass frame, by interpolating each method's energies.", "values": [{"energy_eV": 1, "distance_Å": {"r²SCAN": 1.794, "LDA": 1.666, "PBE0": 1.841, "ωB97M-V": 1.92, "MP2": 1.82, "CCSD(T)": 1.963, "ZBL": 2.526, "Kr–C": 2.396, "Molière": 2.431}, "formulas'_errors_in_%_of_r²SCAN's_distance": {"ZBL": 40.8, "Kr–C": 33.6, "Molière": 35.5}, "of_the_methods_but_Hartree–Fock": {"spread_in_%_of_r²SCAN's_distance": 16.6, "against_ZBL": "all stop the atoms closer together"}}, {"energy_eV": 3, "distance_Å": {"r²SCAN": 1.667, "LDA": 1.582, "PBE0": 1.686, "ωB97M-V": 1.718, "Hartree–Fock": 2.075, "MP2": 1.681, "CCSD(T)": 1.746, "ZBL": 2.076, "Kr–C": 2.037, "Molière": 2.093}, "formulas'_errors_in_%_of_r²SCAN's_distance": {"ZBL": 24.6, "Kr–C": 22.2, "Molière": 25.6}, "of_the_methods_but_Hartree–Fock": {"spread_in_%_of_r²SCAN's_distance": 9.8, "against_ZBL": "all stop the atoms closer together"}}, {"energy_eV": 10, "distance_Å": {"r²SCAN": 1.459, "LDA": 1.418, "PBE0": 1.471, "ωB97M-V": 1.487, "Hartree–Fock": 1.602, "MP2": 1.471, "CCSD(T)": 1.501, "ZBL": 1.642, "Kr–C": 1.656, "Molière": 1.731}, "formulas'_errors_in_%_of_r²SCAN's_distance": {"ZBL": 12.5, "Kr–C": 13.5, "Molière": 18.6}, "of_the_methods_but_Hartree–Fock": {"spread_in_%_of_r²SCAN's_distance": 5.7, "against_ZBL": "all stop the atoms closer together"}}, {"energy_eV": 30, "distance_Å": {"r²SCAN": 1.222, "LDA": 1.203, "PBE0": 1.227, "ωB97M-V": 1.236, "Hartree–Fock": 1.281, "MP2": 1.228, "CCSD(T)": 1.243, "ZBL": 1.297, "Kr–C": 1.326, "Molière": 1.412}, "formulas'_errors_in_%_of_r²SCAN's_distance": {"ZBL": 6.1, "Kr–C": 8.5, "Molière": 15.5}, "of_the_methods_but_Hartree–Fock": {"spread_in_%_of_r²SCAN's_distance": 3.3, "against_ZBL": "all stop the atoms closer together"}}, {"energy_eV": 100, "distance_Å": {"r²SCAN": 0.939, "LDA": 0.93, "PBE0": 0.94, "ωB97M-V": 0.943, "Hartree–Fock": 0.96, "MP2": 0.941, "CCSD(T)": 0.946, "ZBL": 0.968, "Kr–C": 0.995, "Molière": 1.079}, "formulas'_errors_in_%_of_r²SCAN's_distance": {"ZBL": 3.1, "Kr–C": 5.9, "Molière": 14.9}, "of_the_methods_but_Hartree–Fock": {"spread_in_%_of_r²SCAN's_distance": 1.7, "against_ZBL": "all stop the atoms closer together"}}, {"energy_eV": 300, "distance_Å": {"r²SCAN": 0.711, "LDA": 0.708, "PBE0": 0.711, "ωB97M-V": 0.711, "Hartree–Fock": 0.715, "MP2": 0.711, "CCSD(T)": 0.713, "ZBL": 0.712, "Kr–C": 0.732, "Molière": 0.796}, "formulas'_errors_in_%_of_r²SCAN's_distance": {"ZBL": 0.1, "Kr–C": 3.0, "Molière": 12.0}, "of_the_methods_but_Hartree–Fock": {"spread_in_%_of_r²SCAN's_distance": 0.7, "against_ZBL": "they disagree on the sign"}}, {"energy_eV": 1000, "distance_Å": {"r²SCAN": 0.4826, "LDA": 0.4811, "PBE0": 0.4826, "ωB97M-V": 0.483, "Hartree–Fock": 0.4842, "MP2": 0.483, "CCSD(T)": 0.4834, "ZBL": 0.4805, "Kr–C": 0.4944, "Molière": 0.523}, "formulas'_errors_in_%_of_r²SCAN's_distance": {"ZBL": -0.4, "Kr–C": 2.4, "Molière": 8.3}, "of_the_methods_but_Hartree–Fock": {"spread_in_%_of_r²SCAN's_distance": 0.5, "against_ZBL": "all stop the atoms farther apart"}}, {"energy_eV": 3000, "distance_Å": {"r²SCAN": 0.3208, "LDA": 0.3203, "PBE0": 0.3208, "ωB97M-V": 0.3209, "Hartree–Fock": 0.3212, "MP2": 0.321, "CCSD(T)": 0.3211, "ZBL": 0.3162, "Kr–C": 0.3232, "Molière": 0.3265}, "formulas'_errors_in_%_of_r²SCAN's_distance": {"ZBL": -1.4, "Kr–C": 0.7, "Molière": 1.8}, "of_the_methods_but_Hartree–Fock": {"spread_in_%_of_r²SCAN's_distance": 0.2, "against_ZBL": "all stop the atoms farther apart"}}]}, "momentum_transfer_cross_section": {"about": "The classical scattering integral of 1 − cos θ over the impact area, at that energy in the centre-of-mass frame, by our own quadrature. A calculated curve counts only where it's positive, so the pair's attraction is left out. The nuclear stopping is the energy that the moving atom loses to one at rest, integrated over the impact area, and so is that area times half its loss in a head-on collision. It's for the elements' mean masses, and leaves out electronic stopping.", "values": [{"energy_eV": 100, "area_Å²": {"r²SCAN": 3.33, "LDA": 3.27, "PBE0": 3.33, "MP2": 3.35, "CCSD(T)": 3.38, "ZBL": 3.54, "Kr–C": 3.74, "Molière": 4.35}, "formulas'_errors_in_%_of_r²SCAN's_area": {"ZBL": 6.4, "Kr–C": 12.4, "Molière": 30.7}, "nuclear_stopping": {"Sc on Sc": {"energy_in_the_laboratory_eV": 200, "eV_Å²": {"r²SCAN": 333.0, "ZBL": 354.0}}}}, {"energy_eV": 300, "area_Å²": {"r²SCAN": 1.92, "LDA": 1.91, "PBE0": 1.93, "MP2": 1.93, "CCSD(T)": 1.94, "ZBL": 1.98, "Kr–C": 2.1, "Molière": 2.49}, "formulas'_errors_in_%_of_r²SCAN's_area": {"ZBL": 2.9, "Kr–C": 9.0, "Molière": 29.3}, "nuclear_stopping": {"Sc on Sc": {"energy_in_the_laboratory_eV": 600, "eV_Å²": {"r²SCAN": 577.0, "ZBL": 594.0}}}}, {"energy_eV": 1000, "area_Å²": {"r²SCAN": 0.964, "LDA": 0.958, "PBE0": 0.964, "MP2": 0.966, "CCSD(T)": 0.967, "ZBL": 0.948, "Kr–C": 1.0, "Molière": 1.16}, "formulas'_errors_in_%_of_r²SCAN's_area": {"ZBL": -1.6, "Kr–C": 4.2, "Molière": 20.5}, "nuclear_stopping": {"Sc on Sc": {"energy_in_the_laboratory_eV": 2000, "eV_Å²": {"r²SCAN": 964.0, "ZBL": 948.0}}}}, {"energy_eV": 3000, "area_Å²": {"r²SCAN": 0.444, "LDA": 0.442, "PBE0": 0.444, "MP2": 0.444, "CCSD(T)": 0.445, "ZBL": 0.435, "Kr–C": 0.458, "Molière": 0.491}, "formulas'_errors_in_%_of_r²SCAN's_area": {"ZBL": -2.1, "Kr–C": 3.1, "Molière": 10.5}, "nuclear_stopping": {"Sc on Sc": {"energy_in_the_laboratory_eV": 6000, "eV_Å²": {"r²SCAN": 1330.0, "ZBL": 1300.0}}}}]}, "electronic_states": {"about": "In r²SCAN. The screening is the energy as a share of the bare nuclei's repulsion. The spin is the excess of electrons with one spin over those with the other, or 2S. Where S² is well over S(S + 1), the determinant mixes several spin states, and its spin needn't be the true ground state's. Other methods' spins are given where their lowest configuration's differs. A dipole is positive if the second atom's end is. The next configuration's energy is over the lowest's, and is given only where one that was run lies within 1 eV. It has to differ in its numbers of σ, π, δ or φ electrons, or of doubly filled orbitals.", "values": [{"distance_Å": 0.2, "screening": 0.267, "electrons": "18 σ, 20 π, 4 δ", "spin": 0, "S²": 0.0, "highest_filled_level_eV": -8.07, "starts_tried": 5}, {"distance_Å": 0.25, "screening": 0.212, "electrons": "20 σ, 18 π, 4 δ", "spin": 2, "S²": 2.02, "highest_filled_level_eV": -5.28, "next_configuration_eV": 0.97, "starts_tried": 12}, {"distance_Å": 0.3, "screening": 0.167, "electrons": "20 σ, 18 π, 4 δ", "spin": 2, "S²": 2.01, "highest_filled_level_eV": -5.01, "next_configuration_eV": 0.79, "starts_tried": 13}, {"distance_Å": 0.35, "screening": 0.133, "electrons": "18 σ, 20 π, 4 δ", "spin": 0, "S²": 0.0, "highest_filled_level_eV": -3.91, "spin_in_other_methods": {"Hartree–Fock": 2}, "next_configuration_eV": 0.14, "starts_tried": 8}, {"distance_Å": 0.4, "screening": 0.106, "electrons": "18 σ, 20 π, 4 δ", "spin": 0, "S²": 0.0, "highest_filled_level_eV": -4.97, "starts_tried": 6}, {"distance_Å": 0.45, "screening": 0.0862, "electrons": "18 σ, 20 π, 4 δ", "spin": 0, "S²": 0.0, "highest_filled_level_eV": -6.06, "starts_tried": 5}, {"distance_Å": 0.5, "screening": 0.0712, "electrons": "18 σ, 20 π, 4 δ", "spin": 0, "S²": 0.0, "highest_filled_level_eV": -7.04, "starts_tried": 5}, {"distance_Å": 0.6, "screening": 0.0505, "electrons": "18 σ, 20 π, 4 δ", "spin": 0, "S²": 0.0, "highest_filled_level_eV": -7.96, "starts_tried": 7}, {"distance_Å": 0.7, "screening": 0.035, "electrons": "18 σ, 20 π, 4 δ", "spin": 0, "S²": 0.0, "highest_filled_level_eV": -6.46, "next_configuration_eV": 0.5, "starts_tried": 16}, {"distance_Å": 0.8, "screening": 0.0236, "electrons": "20 σ, 19 π, 3 δ", "spin": 2, "S²": 2.0, "highest_filled_level_eV": -4.89, "next_configuration_eV": 0.18, "starts_tried": 20}, {"distance_Å": 0.9, "screening": 0.0167, "electrons": "20 σ, 20 π, 2 δ", "spin": 0, "S²": 1.0, "highest_filled_level_eV": -4.96, "spin_in_other_methods": {"LDA": 2, "PBE0": 2, "ωB97M-V": 2, "Hartree–Fock": 2, "MP2": 2, "CCSD(T)": 2}, "next_configuration_eV": 0.25, "starts_tried": 26}, {"distance_Å": 1.0, "screening": 0.0123, "electrons": "22 σ, 18 π, 2 δ", "spin": 4, "S²": 6.01, "highest_filled_level_eV": -4.19, "starts_tried": 20}, {"distance_Å": 1.1, "screening": 0.00876, "electrons": "22 σ, 18 π, 2 δ", "spin": 4, "S²": 6.01, "highest_filled_level_eV": -3.26, "next_configuration_eV": 0.69, "starts_tried": 24}, {"distance_Å": 1.2, "screening": 0.00624, "electrons": "22 σ, 18 π, 2 δ", "spin": 4, "S²": 6.0, "highest_filled_level_eV": -2.61, "next_configuration_eV": 0.39, "starts_tried": 22}, {"distance_Å": 1.3, "screening": 0.00436, "electrons": "22 σ, 18 π, 2 δ", "spin": 4, "S²": 6.0, "highest_filled_level_eV": -2.23, "spin_in_other_methods": {"ωB97M-V": 2}, "next_configuration_eV": 0.24, "starts_tried": 21}, {"distance_Å": 1.4, "screening": 0.00295, "electrons": "22 σ, 18 π, 2 δ", "spin": 4, "S²": 6.01, "highest_filled_level_eV": -2.03, "spin_in_other_methods": {"LDA": 0, "ωB97M-V": 0, "MP2": 0, "CCSD(T)": 0}, "next_configuration_eV": 0.15, "starts_tried": 21}, {"distance_Å": 1.5, "screening": 0.00192, "electrons": "22 σ, 18 π, 2 δ", "spin": 4, "S²": 6.01, "highest_filled_level_eV": -1.96, "spin_in_other_methods": {"LDA": 0, "PBE0": 0, "ωB97M-V": 0, "MP2": 0, "CCSD(T)": 0}, "next_configuration_eV": 0.08, "starts_tried": 20}, {"distance_Å": 1.6, "screening": 0.00117, "electrons": "23 σ, 18 π, 1 δ", "spin": 4, "S²": 6.01, "highest_filled_level_eV": -2.83, "spin_in_other_methods": {"LDA": 0, "PBE0": 0, "ωB97M-V": 0, "MP2": 0, "CCSD(T)": 0}, "next_configuration_eV": 0.1, "starts_tried": 29}, {"distance_Å": 1.8, "screening": 0.000266, "electrons": "22 σ, 20 π", "spin": 0, "S²": 0.0, "highest_filled_level_eV": -2.43, "next_configuration_eV": 0.03, "starts_tried": 24}, {"distance_Å": 2.0, "screening": -0.000133, "electrons": "23 σ, 18 π, 1 δ", "spin": 4, "S²": 6.03, "highest_filled_level_eV": -2.86, "spin_in_other_methods": {"LDA": 0, "PBE0": 0, "ωB97M-V": 0, "Hartree–Fock": 0, "MP2": 0, "CCSD(T)": 0}, "next_configuration_eV": 0.08, "starts_tried": 26}, {"distance_Å": 2.2, "screening": -0.000327, "electrons": "23 σ, 18 π, 1 δ", "spin": 4, "S²": 6.13, "highest_filled_level_eV": -2.68, "spin_in_other_methods": {"LDA": 2, "Hartree–Fock": 2, "MP2": 0, "CCSD(T)": 0}, "next_configuration_eV": 0.16, "starts_tried": 22}]}, "convergence_with_the_basis": [{"distance_Å": 0.3, "r²SCAN_eV": {"double_zeta": 3566.8, "triple_zeta": 3531.5, "quadruple_zeta": 3530.4}, "triple_over_quadruple_in_%": 0.0}, {"distance_Å": 0.7, "r²SCAN_eV": {"double_zeta": 327.3, "triple_zeta": 317.2, "quadruple_zeta": 316.7}, "triple_over_quadruple_in_%": 0.2}, {"distance_Å": 1.2, "r²SCAN_eV": {"double_zeta": 35.08, "triple_zeta": 33.04, "quadruple_zeta": 32.87}, "triple_over_quadruple_in_%": 0.5}, {"distance_Å": 1.6, "r²SCAN_eV": {"double_zeta": 4.995, "triple_zeta": 4.642, "quadruple_zeta": 4.614}, "triple_over_quadruple_in_%": 0.6}], "against_VASP": {"about": "How close VASP's PAW files can come. These are other runs than those above: r²SCAN without spin and with Fermi smearing of 0.3 eV, for the pair and its atoms, so that both codes treat spin and occupations alike. The values are free energies. VASP had its PBE-made files, a cubic box of 11 Å and the stated cutoff. Its error is against PySCF with all electrons, and includes those of its frozen cores, its overlapping spheres, its cutoff and its box, and that of PySCF's basis. The box's reached 3.5% in tests with Cs, at 3 eV. VASP's error is given as a percentage only where the all-electron repulsion is over 3 eV. A null is a run that didn't converge or finish, as VASP's may not where its spheres overlap far.", "values": [{"distance_Å": 0.8, "all_electrons_eV": 187.5, "VASP_eV": {"Sc at 400 eV": -0.666, "Sc_sv at 400 eV": 339.8, "Sc_sv_GW at 900 eV": 211.6}, "error_in_%": {"Sc at 400 eV": -100.4, "Sc_sv at 400 eV": 81.2, "Sc_sv_GW at 900 eV": 12.9}}, {"distance_Å": 0.9, "all_electrons_eV": 118.0, "VASP_eV": {"Sc at 400 eV": -1.153, "Sc_sv at 400 eV": 216.7, "Sc_sv_GW at 900 eV": 132.4}, "error_in_%": {"Sc at 400 eV": -101.0, "Sc_sv at 400 eV": 83.6, "Sc_sv_GW at 900 eV": 12.2}}, {"distance_Å": 1.0, "all_electrons_eV": 78.63, "VASP_eV": {"Sc at 400 eV": -0.667, "Sc_sv at 400 eV": 134.0, "Sc_sv_GW at 900 eV": 83.4}, "error_in_%": {"Sc at 400 eV": -100.8, "Sc_sv at 400 eV": 70.4, "Sc_sv_GW at 900 eV": 6.1}}, {"distance_Å": 1.1, "all_electrons_eV": 51.12, "VASP_eV": {"Sc at 400 eV": -0.049, "Sc_sv at 400 eV": 81.77, "Sc_sv_GW at 900 eV": 52.95}, "error_in_%": {"Sc at 400 eV": -100.1, "Sc_sv at 400 eV": 60.0, "Sc_sv_GW at 900 eV": 3.6}}, {"distance_Å": 1.2, "all_electrons_eV": 33.32, "VASP_eV": {"Sc at 400 eV": 0.453, "Sc_sv at 400 eV": 49.7, "Sc_sv_GW at 900 eV": 33.96}, "error_in_%": {"Sc at 400 eV": -98.6, "Sc_sv at 400 eV": 49.2, "Sc_sv_GW at 900 eV": 1.9}}, {"distance_Å": 1.3, "all_electrons_eV": 21.4, "VASP_eV": {"Sc at 400 eV": 0.553, "Sc_sv at 400 eV": 29.64, "Sc_sv_GW at 900 eV": 21.53}, "error_in_%": {"Sc at 400 eV": -97.4, "Sc_sv at 400 eV": 38.5, "Sc_sv_GW at 900 eV": 0.6}}, {"distance_Å": 1.4, "all_electrons_eV": 13.34, "VASP_eV": {"Sc at 400 eV": 0.308, "Sc_sv at 400 eV": 17.21, "Sc_sv_GW at 900 eV": 13.28}, "error_in_%": {"Sc at 400 eV": -97.7, "Sc_sv at 400 eV": 29.0, "Sc_sv_GW at 900 eV": -0.5}}, {"distance_Å": 1.5, "all_electrons_eV": 7.921, "VASP_eV": {"Sc at 400 eV": -0.113, "Sc_sv at 400 eV": 9.771, "Sc_sv_GW at 900 eV": 7.829}, "error_in_%": {"Sc at 400 eV": -101.4, "Sc_sv at 400 eV": 23.3, "Sc_sv_GW at 900 eV": -1.2}}, {"distance_Å": 1.6, "all_electrons_eV": 4.335, "VASP_eV": {"Sc at 400 eV": -0.571, "Sc_sv at 400 eV": 5.346, "Sc_sv_GW at 900 eV": 4.269}, "error_in_%": {"Sc at 400 eV": -113.2, "Sc_sv at 400 eV": 23.3, "Sc_sv_GW at 900 eV": -1.5}}, {"distance_Å": 1.8, "all_electrons_eV": 0.652, "VASP_eV": {"Sc at 400 eV": -1.244, "Sc_sv at 400 eV": 1.064, "Sc_sv_GW at 900 eV": 0.632}}, {"distance_Å": 2.0, "all_electrons_eV": -0.645, "VASP_eV": {"Sc at 400 eV": -1.478, "Sc_sv at 400 eV": -0.467, "Sc_sv_GW at 900 eV": -0.647}}]}, "notes_on_the_results": {"doubts": ["At 1.4 Å MP2 is over 1.5 eV and over 10% from CCSD(T), so its second order isn't enough there."]}, "run_times": ["a free atom's levels in PySCF, in r²SCAN and then Hartree–Fock, to choose its frozen core (1 atoms): 15 s on 16 vCPUs (AMD EPYC).", "all-electron runs of a free atom in PySCF: a search of its configurations in r²SCAN, and then LDA, PBE0, ωB97M-V, Hartree–Fock, MP2 and CCSD(T) (1 atoms): 42 s on 16 vCPUs (AMD EPYC).", "all-electron runs of the pair at each distance in PySCF: a search of its configurations in r²SCAN, and then LDA, PBE0, ωB97M-V, Hartree–Fock, MP2 and CCSD(T) (2 atoms): 3,788 s on 16 vCPUs (AMD EPYC).", "a search of the pair's configurations, in all-electron Hartree–Fock in PySCF (2 atoms): 1,049 s on 16 vCPUs (AMD EPYC).", "all-electron runs of a free atom in PySCF, from each high-spin filling of its s and d orbitals: r²SCAN, LDA, PBE0, ωB97M-V, Hartree–Fock, MP2 and CCSD(T) (1 atoms): 57 s on 16 vCPUs (AMD EPYC).", "all-electron r²SCAN single points without spin in PySCF, of the pair and its atoms (2 atoms): 137 s on 16 vCPUs (Intel Xeon)."]}